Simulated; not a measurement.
{"formula": "AcScNpO6", "space_group": "P-31c", "property": "orbital make-up of the electronic states", "method": {"name": "r²SCAN+U (U = 1 eV on Np), with Löwdin's projections of the states", "program": "dft", "known_error": "We haven't tested it with a U on an f shell, and without a U another choice of orbitals often changes a share by 10 to 60% of itself, and typically moves a centre by 0.1 eV, or by 0.3 for an early metal's d and 0.7 for a metal's p."}, "notes": ["The DFT code projects the states on free atoms' orbitals, made orthogonal by Löwdin's method, and our own script averages over energy, so counts and shares are approximate.", "A shell's centre is the mean energy of the middle 80% of its filled states, over all its element's atoms, and its marks are the means around their 10% and 90% points. Its count includes its share of the bonds, so a formally empty shell has one too.", "What a shell has below the lowest energy that is counted, as in the 2s bands of N, O and F, is left out, so its count can be short.", "Energies are from the valence-band top, and states are counted down to −12 eV. A shell may have gaps between its marks, so its centre is a mean and needn't be a level. Weight in a distant band can pull a mark far out, and the centre too.", "The U lowers the filled states of the shell that it acts on and raises the empty ones, so these figures depend on its size.", "In reality the 5f states of Np are much changed by spin–orbit coupling and by correlation, which are left out, so their figures are only a rough guide.", "The shares of the highest filled and the lowest empty state are means over any states that are degenerate with them. Those within 0.3 eV can differ, since a flatter band nearby can outweigh that state.", "The rest of the states lies in shells that aren't named, such as most elements' outer s, or in no orbital, as between the atoms. Most metals' empty p shells aren't projected on, so their neighbours' counts and shares take in part of that weight.", "The d shells of Sc, Ac and Np are wide enough to take in part of the neighbours' states, so their weight in the filled states can be too high.", "The f shell of Ac is empty in the free atom, so its count is mixed in from other states, and its weight in the filled states depends much on the projection.", "The remaining notes are on the crystal's structure and ground state.", "The ground state's moments on neptunium are the spins alone, without the orbital moments that spin–orbit coupling brings. The real moments on neptunium, and their order, may be quite different, or they may vanish.", "With spin–orbit coupling a gap in r²SCAN+U is usually too narrow, so it needn't be nearer the real one than the gap without.", "r²SCAN+U can choose the wrong magnetic order, or give one to a crystal that really has none."], "caution": "The crystal's structure or ground state is in some doubt; see the notes after the results.", "structure": {"cell": {"a": 5.568, "c": 10.53}, "sites": [["Sc", "2c", "1/3", "2/3", 0.25], ["Ac", "2b", 0, 0, 0], ["Np", "2d", "2/3", "1/3", 0.25], ["O", "12i", 0.0065, 0.3704, 0.6445]], "relaxed_in": "r²SCAN+U (U = 1 eV on Np)", "starting_structure": "a calculated one from the Alexandria database"}, "values": {"filled_shells": {"Sc 3d": {"electrons_per_atom": 1.2, "centre_eV": -2.47, "lower_mark_eV": -3.6, "upper_mark_eV": -1.1}, "Ac 6d": {"electrons_per_atom": 0.9, "centre_eV": -2.64, "lower_mark_eV": -3.7, "upper_mark_eV": -1.0}, "Ac 5f": {"electrons_per_atom": 0.4, "centre_eV": -1.93, "lower_mark_eV": -3.4, "upper_mark_eV": -0.8}, "Np 6d": {"electrons_per_atom": 1.6, "centre_eV": -3.3, "lower_mark_eV": -3.8, "upper_mark_eV": -2.2}, "Np 5f": {"electrons_per_atom": 3.5, "centre_eV": -1.44, "lower_mark_eV": -2.8, "upper_mark_eV": -0.2}, "O 2p": {"electrons_per_atom": 4.6, "centre_eV": -2.13, "lower_mark_eV": -3.6, "upper_mark_eV": -0.7}}, "shares_within_0.3_eV_of_the_valence_band_top_percent": {"Np 5f": 73, "O 2p": 24, "the rest": 2}, "shares_within_0.3_eV_of_the_conduction_band_bottom_percent": {"Np 5f": 85, "O 2p": 10, "Sc 3d": 2, "Ac 6d": 1, "the rest": 1}, "shares_of_the_highest_filled_state_percent": {"O 2p": 59, "Np 5f": 37, "the rest": 4}, "shares_of_the_lowest_empty_state_percent": {"Np 5f": 81, "O 2p": 10, "Sc 3d": 4, "Ac 6d": 2, "the rest": 3}, "other_spins_edge_below_the_valence_band_top_eV": 0.19, "other_spins_edge_above_the_conduction_band_bottom_eV": 0.13, "top_and_bottom_have_opposite_spins": false}, "ground_state": {"method": "r²SCAN+U", "program": "dft", "energy_above_hull_meV_per_atom": 0, "magnetic_order": "ferromagnetic", "kind_of_order_is_decided_in_this_method": false}, "notes_on_the_results": {"notes": ["The remaining notes are on the crystal's structure and ground state.", "The magnetic order is undecided, since the lowest states are too close to rank with confidence.", "The gap depends on the order: in r²SCAN+U and on the same k-points, another state, with opposed spins and no net moment, has a gap that is 0.10 eV wider.", "The electrons with a U may settle in several states, and this is the lowest that a search found in this cell."]}, "run_times": {"this_property": ["r²SCAN+U single point with density of states (18 atoms, 75 k-points, 864-point k-mesh for the density of states, spin-polarised): 90 s on 16 vCPUs (Intel Xeon)."]}}